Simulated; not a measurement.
{"property": "core-level binding energies and their shifts (XPS)", "surface": "Mo(110), with half a layer of O in threefold hollows (2×1)", "species": "MeCHO (acetaldehyde), adsorbed whole. Its O is bonded to 2 Mo of the surface; 1 of its C is bonded to 2 Mo of the surface.", "structure_from": "r²SCAN+rVV10 in our DFT code relaxed it, after a search with a learned potential. It's the lowest structure found in which the adsorbate stays whole, and its reactions, which may lead lower, weren't searched for. In that functional it lies at -1.57 eV from the clean slab and the free adsorbate.", "series": ["Core levels after adsorption of aldehydes and ketones on Mo(110), with half a layer of O in threefold hollows (2×1), changing the groups on the carbonyl", "Core levels after adsorption of MeCHO on metals with adsorbed O, changing the metal, with its usual cover of O", "Core levels after adsorption of MeCHO on the metals, nitrides and oxides that meet in selective deposition, changing the surface"], "slab": "The slab was cut from the bulk crystal, with 4 atomic layers. The lowest 2 are held at the bulk's places. Here its cell has 64 Mo, 9 O, 2 C and 4 H in all, on 1.12 nm², which makes 0.89 of the added species per nm². The pattern of O is borrowed from W(110).", "definition": "A binding energy is the energy that takes one electron out of that atom's core shell, with the other electrons relaxed and the nuclei held, as in the main line of an X-ray photoelectron spectrum (XPS). It counts from the Fermi level. For a shift from a gas, the clean face's work function is added. A shift is this line less the other, so that a positive one is a higher binding energy. Its initial-state part is the change in the depth of the shell's Kohn–Sham level without a hole, and its final-state part is the rest, which is negative where the hole is better screened. Satellites, multiplets and vibrations are left out.", "method": "Plane-wave PAW DFT in VASP 6.6.1, in r²SCAN, RPBE and PBEsol, all on that one structure, with a cutoff of 450 eV, real-space projectors, Gaussian smearing of 0.15 eV, a Γ-centred 3×3 mesh, and the Coulomb kernel cut off across the vacuum. The PAW files are Mo_sv, O, C and H. Each energy is the difference of two self-consistent total energies, with and without the hole (ΔSCF). The hole is spherical and has no spin, and the rest of the core is frozen. The runs have no spin. The electron goes to the Fermi level. Our own classical correction, for a charge and its mirror image with the calculated dipole, takes out the repulsion of the hole's periodic images. Charges are Bader's, from critic2, and count the hole's own. They're only a rough guide to a shift, since a hole makes its atom's basin swell, and the border between two atoms of one element moves easily. So a species' gain of Bader electrons overstates what the hole draws from the slab, most of all where its atom is bonded to the surface. A bond here is a distance within about 0.4 Å of the sum of two covalent radii.", "scale": "The calculation gives only differences, so each functional is made to match one measured line of each element, which no shift depends on: O 1s at 539.9 eV in H2O gas (as given by Ozaki et al., 2016); C 1s at 290.84 eV in CH4 gas (as given by Wang and Chong, 2025); Mo 3d5/2 at 227.9 eV from the Fermi level in molybdenum (as given by the X-Ray Data Booklet).", "known_errors": "Our lab check was on faces of metals, clean and with atoms or small molecules. r²SCAN missed 19 measured shifts of the substrate's own top atoms by 0.07 eV on average, or 20% of their mean size (RPBE by 0.06 eV and PBEsol by 0.06 eV), and by 0.1 at most, and had the right sign in 15 of the 15 of 0.2 eV or more. It missed 34 binding energies by 0.20 eV on average, or 0.05% (RPBE by 0.26 eV and PBEsol by 0.27 eV), and by 0.7 at most. In a change of those from one species or surface to another it missed by 0.29 eV, or 23% of the changes' mean size. That met our own marks. On the molecules by which we chose the PAW files, r²SCAN's shifts differed on average from those of all-electron PySCF, whose whole core relaxes, by 0.03 eV for O (2%; 8 molecules; 0.05 eV in the final-state part alone), 0.05 eV for C (1%; 10 molecules; 0.03 eV in the final-state part alone) and 0.17 eV for Mo (3%; 4 molecules; 0.04 eV in the final-state part alone). In tests on Al, Cu or Ru, a line moved by 0.02 eV on average and 0.07 at most with the holes twice as far apart, at the same coverage (6 holes, in PBEsol); by 0.01 eV on average and 0.02 at most with a finer k-mesh (6 holes, in PBEsol); by 0.04 eV on average and 0.14 at most with a cutoff of 600 eV and exact projectors (6 holes, in r²SCAN). At the top of a tall species the holes' distance moved one by 0.11 eV. No thicker slab of a metal was tested. No shift of a surface species from a free molecule was checked against measurements, and such a one also has the error of the face's vacuum level. The lines are for this coverage, and include the field of the species in the other cells. In three PBEsol tests outside metals, a quarter of the coverage moved a line by 0.14 to 0.37 eV, or 14 to 27% of the species' change to the vacuum level. A line also depends on its structure: bonds 0.02 Å shorter moved one molecule's Hf 4f by 0.22 eV.", "substrate": {"about": "Its own lines are of a hole in a supercell of 64 atoms of the bulk crystal, at the slab's calculated lattice. The scales' crystals have lattices of their own, so even a pure metal's line can differ a little from the one that sets its scale.", "binding_energy_eV": {"Mo 3d5/2": {"r²SCAN": 227.9, "RPBE": 227.9, "PBEsol": 227.9}}, "clean_face's_work_function_eV": {"r²SCAN": 5.09, "RPBE": 4.9, "PBEsol": 5.16}, "work_function_with_the_species_in_r²SCAN_eV": 4.86}, "lines": [{"line": "O 1s", "atom": "O1", "which_is": "O in MeCHO, bonded to C, and to 2 Mo of the surface", "atoms_like_it_with_itself": 1, "bond_lengths_ang": {"C": [1.4], "surface Mo": [2.06, 2.2]}, "height_over_the_clean_face's_outermost_heavy_atom_ang": 0.6, "binding_energy_eV": {"r²SCAN": 531.12, "RPBE": 531.19, "PBEsol": 531.38}, "shifts": [{"from": "free MeCHO's O bonded to C", "eV": {"r²SCAN": -2.24, "RPBE": -2.34, "PBEsol": -2.03}, "initial-state_part_in_r²SCAN_eV": 1.84, "final-state_part_in_r²SCAN_eV": -4.08}], "in_r²SCAN": {"bader_charge_without_and_with_the_hole_e": [-1.09, -0.72], "species'_gain_of_bader_electrons_with_the_hole": 0.68, "correction_for_the_hole's_images_already_included_eV": -0.01}}, {"line": "C 1s", "atom": "C2", "which_is": "C in MeCHO, bonded to H, O and C, and to 2 Mo of the surface", "atoms_like_it_with_itself": 1, "bond_lengths_ang": {"H": [1.1], "O": [1.4], "C": [1.51], "surface Mo": [2.36, 2.69]}, "height_over_the_clean_face's_outermost_heavy_atom_ang": 0.9, "binding_energy_eV": {"r²SCAN": 284.89, "RPBE": 284.94, "PBEsol": 285.1}, "shifts": [{"from": "free MeCHO's C bonded to H, O and C", "eV": {"r²SCAN": -4.08, "RPBE": -4.02, "PBEsol": -3.77}, "initial-state_part_in_r²SCAN_eV": 0.34, "final-state_part_in_r²SCAN_eV": -4.42}], "in_r²SCAN": {"bader_charge_without_and_with_the_hole_e": [0.18, -0.65], "species'_gain_of_bader_electrons_with_the_hole": 0.74, "correction_for_the_hole's_images_already_included_eV": -0.01}}, {"line": "C 1s", "atom": "C3", "which_is": "C in MeCHO, bonded to 3 H and C", "atoms_like_it_with_itself": 1, "bond_lengths_ang": {"H": [1.09, 1.09, 1.09], "C": [1.51]}, "height_over_the_clean_face's_outermost_heavy_atom_ang": 2.1, "binding_energy_eV": {"r²SCAN": 284.18, "RPBE": 284.29, "PBEsol": 284.23}, "shifts": [{"from": "free MeCHO's C bonded to 3 H and C", "eV": {"r²SCAN": -2.2, "RPBE": -2.22, "PBEsol": -2.09}, "initial-state_part_in_r²SCAN_eV": 0.15, "final-state_part_in_r²SCAN_eV": -2.35}], "in_r²SCAN": {"bader_charge_without_and_with_the_hole_e": [0.06, -1.12], "species'_gain_of_bader_electrons_with_the_hole": 0.48, "correction_for_the_hole's_images_already_included_eV": -0.12}}, {"line": "Mo 3d5/2", "atom": "Mo4", "which_is": "surface Mo bonded to O and 10 Mo, and to O and C of the species", "atoms_like_it_with_itself": 1, "bond_lengths_ang": {"O": [2.09], "Mo": "2.59 to 3.20", "species O": [2.06], "species C": [2.36]}, "height_over_the_clean_face's_outermost_heavy_atom_ang": -1.1, "binding_energy_eV": {"r²SCAN": 228.32, "RPBE": 228.27, "PBEsol": 228.26}, "shifts": [{"from": "the substrate's own line", "eV": {"r²SCAN": 0.42, "RPBE": 0.37, "PBEsol": 0.36}, "initial-state_part_in_r²SCAN_eV": 0.5, "final-state_part_in_r²SCAN_eV": -0.08}], "in_r²SCAN": {"bader_charge_without_and_with_the_hole_e": [0.72, 0.26], "correction_for_the_hole's_images_already_included_eV": 0.0}}, {"line": "Mo 3d5/2", "atom": "Mo5", "which_is": "surface Mo bonded to O and 10 Mo, and to C of the species", "atoms_like_it_with_itself": 1, "bond_lengths_ang": {"O": [2.05], "Mo": "2.59 to 3.25", "species C": [2.69]}, "height_over_the_clean_face's_outermost_heavy_atom_ang": -1.1, "binding_energy_eV": {"r²SCAN": 228.16, "RPBE": 228.11, "PBEsol": 228.1}, "shifts": [{"from": "the substrate's own line", "eV": {"r²SCAN": 0.26, "RPBE": 0.21, "PBEsol": 0.21}, "initial-state_part_in_r²SCAN_eV": 0.38, "final-state_part_in_r²SCAN_eV": -0.12}], "in_r²SCAN": {"bader_charge_without_and_with_the_hole_e": [0.49, 0.05], "correction_for_the_hole's_images_already_included_eV": 0.0}}, {"line": "Mo 3d5/2", "atom": "Mo6", "which_is": "surface Mo bonded to 2 O and 10 Mo, and to O of the species", "atoms_like_it_with_itself": 1, "bond_lengths_ang": {"O": [2.05, 2.08], "Mo": "2.59 to 3.21", "species O": [2.2]}, "height_over_the_clean_face's_outermost_heavy_atom_ang": -1.1, "binding_energy_eV": {"r²SCAN": 228.41, "RPBE": 228.36, "PBEsol": 228.36}, "shifts": [{"from": "the substrate's own line", "eV": {"r²SCAN": 0.51, "RPBE": 0.46, "PBEsol": 0.46}, "initial-state_part_in_r²SCAN_eV": 0.58, "final-state_part_in_r²SCAN_eV": -0.07}], "in_r²SCAN": {"bader_charge_without_and_with_the_hole_e": [0.83, 0.36], "correction_for_the_hole's_images_already_included_eV": 0.0}}], "agreement_of_the_functionals": {"shifts_whose_sign_they_agree_on": 6, "shifts_whose_sign_they_disagree_on": 0, "their_mean_span": "0.15 eV, or 9% of the shifts' mean size"}, "clean_face's_top_atoms'_binding_energies_in_r²SCAN_eV": ["O bonded to 3 Mo, 0.0 Å deep: 530.12", "Mo bonded to 2 O and 10 Mo, 1.1 Å deep: 228.29", "Mo bonded to O and 10 Mo, 1.2 Å deep: 228.05", "Mo bonded to 14 Mo, 3.4 Å deep: 228.01"], "structure": {"about": "In Å, with z along the outward normal. The atoms with lines are numbered, and the rest of the species and the slab's nearest atoms follow.", "cell_ang": [[10.891, 0.0, 0.0], [-3.63, 10.268, 0.0], [0.0, 0.0, 21.0]], "atoms": ["O1 0.00 0.00 0.00", "C2 0.67 -1.20 0.25", "C3 1.57 -1.14 1.46", "Mo4 1.16 0.03 -1.70", "Mo5 2.05 -2.41 -1.72", "Mo6 -1.43 -0.01 -1.67", "H 2.34 -0.38 1.35", "H 2.06 -2.11 1.61", "H 0.96 -0.92 2.34", "H -0.06 -2.02 0.38", "O 3.57 -1.63 -0.59", "O -2.90 0.95 -0.59", "O -2.05 -1.70 -0.62", "O 2.65 0.96 -0.57", "Mo -0.60 -2.61 -1.76", "O -1.09 -4.24 -0.62", "Mo 3.06 -1.25 -3.93", "Mo -2.35 2.55 -1.73", "Mo 0.33 -1.25 -3.98", "Mo -0.57 1.30 -3.97", "Mo 2.18 1.32 -3.94", "Mo -2.39 -1.27 -3.96", "Mo 2.96 -5.03 -1.79", "Mo 1.24 -3.82 -3.98", "Mo 0.24 2.70 -1.82", "Mo 4.00 0.00 -1.74", "Mo -4.27 0.10 -1.80", "Mo 4.90 -2.58 -1.75", "O 4.36 -4.21 -0.61", "Mo -3.41 -2.47 -1.83", "Mo 3.08 2.54 -1.74", "Mo -3.28 1.30 -3.94", "Mo 0.37 -5.15 -1.73", "Mo 3.96 -3.82 -3.94"]}, "run_times": ["the ground state of a slab in VASP, in PBEsol and then RPBE and then r²SCAN (79 atoms): 2,368 s on 16 vCPUs (AMD EPYC).", "a core hole of a slab in VASP, in PBEsol and then RPBE and then r²SCAN, 6 runs (79 atoms): 1,974 to 3,738 s each on 16 vCPUs (AMD EPYC, Intel Xeon)."]}